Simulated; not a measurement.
{"material": "amorphous Al₅₁Si₂₇Hf₁₁Ta₁₁ oxide", "family": "amorphous high-κ oxides", "design": {"base": "Al", "second": "Ta", "second_percent": 11, "third": "Hf", "third_percent": 11, "fourth": "Si", "fourth_percent": 27, "nitrogen": 0}, "nominal_atomic_percent": {"Al": 18.21, "Hf": 3.93, "O": 64.29, "Si": 9.64, "Ta": 3.93}, "method": "One cell of this glass, which learned potentials quenched from the melt and DFT then relaxed. One cell's values scatter about the glass's. Springs kept the hot anions from pairing. So fast a quench leaves more disorder than a real glass has, and the composition may really crystallise or unmix. VASP then calculated the cells in r²SCAN+rVV10 at one k-point, without spin. A cell counts as relaxed if no force is over 0.15 eV/Å. A learned potential proposes how the ions follow a strain or a field, and directions in which it slides are pinned. That can leave one cell's modulus a fifth too high. The moduli are Voigt's averages, an upper bound. Neighbours are counted within 1.32 times the cation's usual distance to its three nearest anions, and their means are over the cations. The mean bond length averages each kind of bond's median. The formation energy is from the elements' crystals and molecules, whose runs had their own cutoff and k-meshes, with no correction. The electrons' responses are plain r²SCAN's. The spectrum is of independent electrons on a finer mesh, with the empty bands raised by HSE06's shift. Tauc's line is fitted where α is 30,000 to 200,000 per cm, and no gap is given where it ends well below the cells' lowest transitions. The index is at 633 nm, from ε∞ in a finite field, with that spectrum's dispersion.", "check_against_measurements": {"summary": "Against measurements on dense films and bulk glasses of oxides and oxynitrides, this method's mean error, and its root-mean-square error in a change, were: density 1% low and 5% (45 cases); Young's modulus 18% low and 21% (29 cases); index 1% high and 3% (34 cases); dielectric constant κ 3% low and 37% (76 cases); Tauc gap 13% low and 23% (31 cases, and 1 with no value). Over amorphous materials of all sorts, they were 1% high and 2% for 50 bond lengths, and 1% high and 13% for 53 coordination numbers. No formation energy or thermal conductivity was compared.", "properties": {"density": {"bar": "met", "least_change_taken_as_resolved": "12%"}, "Young's modulus": {"bar": "missed, with an error in a change of 21% (23% among films), against a bar of 11% and 64% for predicting no change", "least_change_taken_as_resolved": "26%"}, "refractive index": {"bar": "missed, with an error in a change of 4.1% among films, against a bar of 3.5% and 19% for predicting no change", "least_change_taken_as_resolved": "7%"}, "dielectric constant κ": {"bar": "missed, with an error in a change of 37% (45% among films), against a bar of 15% and 90% for predicting no change", "least_change_taken_as_resolved": "57%"}, "Tauc gap": {"bar": "missed, with an error in a change of 23%, against a bar of 9% and 39% for predicting no change", "least_change_taken_as_resolved": "26%"}, "mean bond length": {"bar": "missed, with an error in a change of 2.7% among films, against a bar of 2% and 22% for predicting no change", "least_change_taken_as_resolved": "4%"}, "mean coordination number": {"bar": "missed, with an error in a change of 13% (15% among films), against a bar of 10% and 69% for predicting no change", "least_change_taken_as_resolved": "17%"}}}, "atoms_in_the_cell": {"Al": 18, "Hf": 4, "O": 65, "Si": 10, "Ta": 4}, "density_g_per_cm3": 4.091, "youngs_modulus_gpa": 95.795, "mean_coordination": 4.528, "mean_bond_length_angstrom": 1.814, "formation_energy_ev_per_atom": -3.14, "static_dielectric_constant": 7.647, "refractive_index": 1.682, "tauc_gap_ev": 5.502, "bulk_modulus_gpa": 66.357, "shear_modulus_gpa": 38.032, "electronic_dielectric_constant": 2.774, "hse06_gap_between_levels_at_gamma_ev": 5.308, "failures": [], "structure_from_the_learned_potential": {"cubic_cell_side_angstrom": 10.983, "positions_angstrom": {"Al": [[5.9, 3.224, 10.937], [10.111, 10.899, 3.074], [4.201, 1.713, 8.672], [7.668, 8.671, 2.392], [6.671, 3.417, 2.892], [10.096, 8.387, 4.115], [9.643, 2.483, 2.844], [3.619, 4.564, 2.017], [3.147, 7.572, 1.616], [4.39, 8.356, 9.906], [2.622, 8.919, 7.042], [7.43, 3.938, 8.831], [5.465, 9.97, 8.002], [2.978, 1.337, 4.129], [9.999, 5.828, 9.642], [3.677, 1.905, 0.859], [0.829, 5.266, 5.167], [1.177, 4.335, 7.8]], "Hf": [[10.794, 8.815, 9.653], [6.043, 2.228, 6.259], [3.65, 6.62, 4.323], [4.788, 5.034, 8.101]], "O": [[1.366, 1.215, 4.682], [10.051, 1.617, 10.345], [1.554, 7.638, 9.734], [7.285, 2.431, 9.77], [9.999, 7.614, 5.675], [6.704, 3.851, 7.244], [7.482, 8.39, 0.698], [5.693, 6.714, 7.515], [4.347, 0.338, 1.221], [4.578, 2.192, 10.323], [9.36, 3.186, 5.924], [10.173, 6.708, 0.155], [8.479, 3.646, 3.378], [6.262, 5.107, 3.192], [7.206, 2.87, 1.2], [3.827, 7.976, 6.017], [2.748, 4.995, 8.414], [6.2, 9.532, 2.808], [0.391, 10.584, 9.04], [1.809, 3.972, 5.971], [10.741, 7.464, 2.803], [7.451, 10.908, 10.903], [3.842, 9.2, 8.391], [10.039, 7.191, 8.438], [1.997, 10.375, 6.36], [0.03, 9.024, 0.627], [1.633, 6.901, 1.117], [5.352, 0.696, 7.769], [3.337, 8.465, 3.126], [7.921, 7.248, 3.345], [0.562, 0.348, 2.155], [5.821, 7.07, 4.869], [2.659, 2.044, 2.465], [3.865, 2.387, 5.228], [0.229, 5.593, 6.831], [7.8, 1.194, 6.337], [5.946, 4.556, 9.734], [2.716, 4.637, 0.502], [0.023, 9.956, 4.481], [3.145, 4.463, 3.763], [8.834, 4.709, 9.258], [4.194, 5.116, 5.904], [4.02, 10.967, 3.932], [0.134, 2.962, 2.096], [9.611, 1.305, 4.199], [6.048, 9.175, 9.559], [7.965, 5.425, 5.213], [8.81, 9.223, 9.522], [4.384, 3.068, 7.611], [4.048, 6.62, 9.792], [10.47, 4.822, 4.25], [9.038, 9.518, 3.096], [4.037, 6.243, 2.288], [0.673, 2.705, 8.214], [6.127, 9.174, 6.625], [2.663, 0.99, 8.893], [1.812, 1.788, 0.241], [0.599, 5.053, 9.444], [1.793, 6.599, 4.702], [4.018, 8.714, 0.625], [1.107, 8.106, 7.264], [9.036, 1.123, 1.884], [4.811, 3.329, 1.548], [10.487, 0.652, 6.465], [6.287, 2.541, 4.35]], "Si": [[0.758, 0.015, 5.564], [9.279, 1.542, 5.816], [0.082, 7.518, 1.256], [9.06, 4.324, 4.796], [3.306, 3.889, 5.316], [1.151, 1.77, 1.782], [10.805, 7.194, 6.99], [7.504, 9.334, 10.407], [7.026, 6.178, 4.106], [5.459, 7.762, 6.338]], "Ta": [[0.922, 1.34, 9.422], [4.474, 9.959, 2.466], [2.217, 5.925, 10.134], [8.371, 1.513, 0.114]]}}, "structure_relaxed_by_dft": {"cubic_cell_side_angstrom": 10.961, "positions_angstrom": {"Al": [[5.907, 3.222, 10.909], [10.077, 10.879, 3.058], [4.196, 1.725, 8.658], [7.657, 8.643, 2.381], [6.617, 3.386, 2.878], [10.115, 8.386, 4.118], [9.597, 2.482, 2.835], [3.642, 4.558, 2.028], [3.137, 7.572, 1.618], [4.383, 8.333, 9.879], [2.613, 8.908, 7.034], [7.416, 3.918, 8.79], [5.459, 9.959, 7.988], [2.976, 1.347, 4.115], [9.979, 5.797, 9.639], [3.661, 1.921, 0.855], [0.827, 5.259, 5.149], [1.181, 4.329, 7.779]], "Hf": [[10.781, 8.788, 9.623], [6.018, 2.214, 6.245], [3.643, 6.616, 4.32], [4.787, 5.042, 8.077]], "O": [[1.364, 1.248, 4.674], [10.043, 1.609, 10.328], [1.569, 7.62, 9.718], [7.263, 2.412, 9.729], [9.957, 7.618, 5.675], [6.68, 3.851, 7.211], [7.472, 8.354, 0.687], [5.701, 6.722, 7.502], [4.315, 0.347, 1.205], [4.564, 2.217, 10.305], [9.33, 3.183, 5.92], [10.149, 6.66, 0.176], [8.431, 3.639, 3.381], [6.193, 5.064, 3.223], [7.213, 2.862, 1.189], [3.811, 7.956, 6.017], [2.749, 4.996, 8.388], [6.206, 9.528, 2.795], [0.399, 10.55, 9.002], [1.811, 3.977, 5.967], [10.733, 7.437, 2.812], [7.423, 10.875, 10.887], [3.834, 9.181, 8.373], [10.018, 7.156, 8.438], [2.007, 10.367, 6.341], [0.031, 8.99, 0.621], [1.638, 6.868, 1.112], [5.345, 0.707, 7.763], [3.327, 8.463, 3.125], [7.872, 7.189, 3.284], [0.564, 0.343, 2.149], [5.802, 7.07, 4.852], [2.652, 2.058, 2.457], [3.87, 2.385, 5.219], [0.231, 5.588, 6.814], [7.778, 1.186, 6.354], [5.949, 4.549, 9.708], [2.748, 4.597, 0.509], [0.039, 9.952, 4.47], [3.143, 4.462, 3.765], [8.821, 4.678, 9.235], [4.201, 5.119, 5.902], [4.013, 10.953, 3.928], [0.114, 2.96, 2.088], [9.571, 1.297, 4.192], [6.036, 9.148, 9.532], [7.933, 5.425, 5.212], [8.801, 9.209, 9.489], [4.361, 3.073, 7.59], [4.057, 6.593, 9.766], [10.438, 4.812, 4.242], [9.031, 9.476, 3.094], [4.031, 6.245, 2.282], [0.67, 2.7, 8.184], [6.11, 9.185, 6.593], [2.672, 0.98, 8.879], [1.805, 1.783, 0.234], [0.609, 5.033, 9.432], [1.782, 6.602, 4.699], [4.005, 8.7, 0.614], [1.087, 8.108, 7.267], [9.015, 1.104, 1.878], [4.84, 3.314, 1.575], [10.471, 0.658, 6.461], [6.278, 2.487, 4.331]], "Si": [[0.766, 0.037, 5.552], [9.249, 1.536, 5.814], [0.081, 7.485, 1.26], [9.025, 4.32, 4.789], [3.311, 3.887, 5.321], [1.142, 1.773, 1.773], [10.771, 7.182, 6.982], [7.49, 9.304, 10.377], [6.986, 6.153, 4.092], [5.451, 7.764, 6.323]], "Ta": [[0.925, 1.332, 9.391], [4.473, 9.949, 2.453], [2.222, 5.905, 10.129], [8.352, 1.503, 0.103]]}}, "run_times": ["melt and quench on the learned potential PET-MAD-S 1.6 (with VASP's single points, to correct its pressure), 6 runs (98 to 101 atoms): 2,833 to 6,405 s each on 4 vCPUs (AMD EPYC, Intel Xeon).", "r²SCAN+rVV10 relaxation in VASP, 6 runs (98 to 101 atoms): 330 to 981 s each on 16 vCPUs (AMD EPYC).", "r²SCAN response to a field in VASP, 4 runs (98 to 101 atoms): 1,371 to 2,541 s each on 16 vCPUs (AMD EPYC).", "r²SCAN+rVV10 force constants in VASP, 4 runs (98 to 101 atoms): 407 to 955 s each on 16 vCPUs (AMD EPYC).", "r²SCAN+rVV10 elastic constants in VASP, 6 runs (98 to 101 atoms): 738 to 1,047 s each on 16 vCPUs (AMD EPYC, Intel Xeon).", "HSE06 levels in VASP, 4 runs (98 to 101 atoms): 117 to 204 s each on 16 vCPUs (AMD EPYC, Intel Xeon).", "r²SCAN optical spectrum in VASP, 4 runs (98 to 101 atoms): 398 to 1,454 s each on 16 vCPUs (AMD EPYC, Intel Xeon)."]}